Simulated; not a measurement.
{"formula": "Lu3B5O12", "space_group": "Pmna", "property": "point defect", "of": {"defect": "Co on Lu's site", "site": ["Lu", "8i", 0.1354, 0.0028, 0.3064]}, "method": {"name": "r²SCAN supercell at one k-point, searched from several starting structures in PBEsol, corrected for its size, and set against HSE06's band edges", "program": "VASP 6.6.1, with our DFT code for the band edges and the permittivity, and pydefect 0.10.1 for the correction", "known_error": "Twenty-nine levels of Ti to Cu, nearly all in tetrahedral semiconductors, were 0.2 eV from measured ones on average, but both in gaps of over 3.5 eV were 0.8 too high; formation energies were 0.5 eV off for Schottky and Frenkel pairs, nearly all in halides, and a like calculation of neutral oxygen vacancies was 0.8 eV off."}, "notes": ["An electron that might trap itself beside it wasn't sought. Only the nearest neighbours are listed, so longer bonds may be left out.", "The remaining notes are on the crystal's structure and ground state.", "The measured crystal that matches it was made under high pressure, and may be only metastable at normal pressure.", "The gap in r²SCAN is typically 20 to 30% too narrow, by our tests."], "caution": "Some of these results are doubtful; see the notes after them.", "structure": {"cell": {"a": 12.728, "b": 4.573, "c": 12.424}, "sites": [["Lu", "4e", 0.1322, 0, 0], ["Lu", "8i", 0.1354, 0.0028, 0.3064], ["B", "4f", 0.3384, 0.5, 0], ["B", "4h", 0, 0.4575, 0.3736], ["B", "4h", 0, 0.4628, 0.1492], ["B", "8i", 0.2019, 0.4677, 0.8491], ["O", "4g", 0.25, 0.66, 0.25], ["O", "4h", 0, 0.2394, 0.6398], ["O", "4h", 0, 0.242, 0.0697], ["O", "4h", 0, 0.3043, 0.2613], ["O", "8i", 0.0949, 0.3396, 0.855], ["O", "8i", 0.0959, 0.335, 0.4257], ["O", "8i", 0.2041, 0.2215, 0.1517], ["O", "8i", 0.2331, 0.3087, 0.5644]], "relaxed_in": "r²SCAN", "starting_structure": "a measured one from the Crystallography Open Database"}, "values": {"stable_charges": null, "transition_levels": null, "formation_energy_with_fermi_level_at_valence_band_top_eV": null, "formation_energy_with_fermi_level_in_mid_gap_eV": null}, "ground_state": {"method": "r²SCAN", "program": "our DFT code", "energy_above_hull_meV_per_atom": 0, "magnetic_order": "none"}, "notes_on_the_results": {"notes": ["Charges from +2 to −2 were calculated, in a supercell of 160 atoms whose images lie 9.1 Å apart. There, at one mean-value k-point, away from Γ, VASP relaxed 27 defect structures with PBEsol, and then, with r²SCAN, the best at each charge that the defect held. A relaxation stops, often at its first step in the second functional, once it is predicted to gain under 4 meV more in the first or 8 meV in the second, and that gain is counted. One that runs out of steps may have up to 50 meV left. The size correction (after Kumagai and Oba) uses a static permittivity of 9.6 to 10.1 by axis. Of two sites it is on the one that is lowest at a charge of 0, by 1.20 eV in PBEsol. Its other charges were started only there, and on another site its levels may differ.", "The band edges are HSE06's, by our DFT code, 7.2 eV apart. Aligned by the mean electrostatic potential, HSE06's valence-band top lies 0.87 eV below r²SCAN's, and its conduction-band bottom 0.42 eV above r²SCAN's, whose gap is 5.88 eV with the supercell's settings. Unless it is said below, a deep level stays put while those edges move, so its depth changes by that edge's shift.", "The defect's levels aren't settled, since at a charge of +1 a run didn't finish or didn't settle.", "The study goes on without counting those runs of the defect, so none of the numbers below is settled. That leaves no calculated state at a charge of +1, though one there may be stable. It may lie far lower, so any formation energy below may be far too high, and any charge beyond those that were calculated is a guess. As the Fermi level rises through the gap, the defect's charge goes from 0 to −1, then −2. (0/−1) lies 1.87 eV above the valence-band top and 5.30 eV below the conduction-band bottom. (−1/−2) lies 5.56 eV above the valence-band top and 1.61 eV below the conduction-band bottom.", "At a charge of 0, with four unpaired electrons and 77% of the atoms' spin on one Co, it has 5 O at 1.87 to 2.15 Å, where Lu had 8 O at 2.16 to 2.60 Å (of which 3 O are now 2.54 to 3.14 Å away), and lies 0.5 Å off the site. At a charge of −1, with three unpaired electrons and 91% of the atoms' spin on one Co, it has 5 O at 1.99 to 2.20 Å, where Lu had 8 O at 2.16 to 2.60 Å (of which 3 O are now 2.57 to 3.11 Å away), and lies 0.5 Å off the site. At a charge of −2, with two unpaired electrons and 95% of the atoms' spin on one Co, it has 5 O at 2.05 to 2.23 Å, where Lu had 8 O at 2.16 to 2.60 Å (of which 3 O are now 2.72 to 3.17 Å away), and lies 0.5 Å off the site.", "Formation energy, not settled: −0.52 eV with the Fermi level in mid-gap (1.19 eV at the valence-band top and −5.72 eV at the conduction-band bottom), under the conditions of growth that favour the defect most, with chemical potentials, counted from the elements at 0 K, of −1.72 eV for Co and −8.54 eV for Lu, in equilibrium with O₂ gas at 1000 K and 1 bar, solid LuB₃O₆ from the Materials Project and solid Co₃O₄ from the Materials Project. Where the energy is below zero, the defect would form until it had moved the Fermi level.", "At a charge of 0 the defect can capture an electron from the conduction-band bottom, which frees 5.30 eV. Its luminescence isn't settled, since its levels aren't, so these numbers are only for information. The atoms then move, by 1.4 amu^½ Å in mass-weighted distance, and give 0.88 eV to phonons, so the emission peaks at 4.42 eV. Of that relaxation, 0.31 eV is the correction for the cell's size, mostly for the ions' polarisation beyond it. The motion and its forces are only those within the cell. By the forces that set off that motion, the phonons' mean energy is 101 meV, and so the Huang–Rhys factor is 8.7. That makes the band 0.70 eV wide at half its height in the cold, and 0.71 eV at 300 K. The two states' parabolas cross 5.6 eV up, which is the classical barrier to capture without light. Any error in HSE06's gap passes into these energies.", "Where Co has a partly filled d or f shell, its levels are less sure, since r²SCAN misplaces such a shell. The spin isn't settled, since with two unpaired electrons the charge of 0 lies only about 0.10 eV higher than with four. At a charge of +2 a state with four unpaired electrons lay lowest in PBEsol, but had some of its charge in a band. So the one that was kept, with no unpaired electrons, may be an excited state, and that charge more stable than it seems."]}, "run_times": {"this_property": ["Our DFT code, r²SCAN single point (80 atoms, 12 k-points): 9 s on 16 vCPUs (AMD EPYC).", "Our DFT code, HSE06 single point with band energies (80 atoms, 8 k-points, bands at 2 k-points): 5.3 min on 32 vCPUs (Intel Xeon).", "Our DFT code, r²SCAN single point with band energies (80 atoms, 32 k-points, bands at 4 k-points): 22 s on 16 vCPUs (AMD EPYC).", "Our DFT code, r²SCAN DFPT Γ-point phonons, permittivity and Born charges with their ground state (80 atoms, 12 k-points, further k-points of its own for the field's response): 4.2 min on 16 vCPUs (AMD EPYC).", "pydefect, finite-size charge corrections, 27 runs: 2 to 5 s each on 4 vCPUs, summing to 74 s.", "Its runs, timed or not, include those on the perfect crystal, and any on an element, but not those behind its hull of competing phases."]}}